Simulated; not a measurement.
{"formula": "ZnMoN2", "space_group": "P6_3/mmc", "property": "electric field gradients and quadrupole couplings", "method": {"name": "r²SCAN", "program": "dft", "known_error": "In our tests on 74 crystals, 83 quadrupole couplings of various elements lay typically 10% from the measured ones, and within 25% four times in five, though small ones can be far off."}, "notes": ["The gradients are for atoms at rest. Vzz is the tensor's principal value of largest size. A coupling is the size of eQVzz/h, for the isotope's tabulated quadrupole moment Q (Stone, IAEA, INDC(NDS)-0833, 2021)."], "caution": "The crystal's structure or ground state is in some doubt; see the notes after the results.", "structure": {"cell": {"a": 2.905, "c": 10.694}, "sites": [["Zn", "2a", 0, 0, 0], ["Mo", "2c", "1/3", "2/3", 0.25], ["N", "4f", "1/3", "2/3", 0.6294]], "relaxed_in": "r²SCAN", "starting_structure": "a calculated one from the Open Quantum Materials Database"}, "values": {"sites": {"Zn": {"Vzz_1e21_V_per_m2": -1.14, "asymmetry": 0.0, "isotope": "67Zn", "quadrupole_coupling_size_MHz": 3.37, "highest_NQR_line_MHz": 1.01}, "Mo": {"Vzz_1e21_V_per_m2": -3.27, "asymmetry": 0.0, "isotope": "95Mo", "quadrupole_coupling_size_MHz": 1.74, "highest_NQR_line_MHz": 0.522}, "N": {"Vzz_1e21_V_per_m2": -1.18, "asymmetry": 0.0, "Vzz_axis": "along c", "isotope": "14N", "quadrupole_coupling_size_MHz": 0.581, "highest_NQR_line_MHz": 0.436}}}, "ground_state": {"method": "r²SCAN", "program": "dft", "energy_above_hull_meV_per_atom": 22, "magnetic_order": "none"}, "notes_on_the_results": {"notes": ["By Löwdin's projections, N's p orbital along the axis of Vzz holds 1.52 electrons, and the two across it 1.44 each on average. These counts move charge from anions to cations, so they compare only between sites with like neighbours, and to about 0.03 electron. In our tests an imbalance of under 0.2 electron followed the gradient poorly.", "The remaining notes are on the crystal's structure and ground state.", "Another structure of this formula, one from the Materials Project in space group P6_3mc, lies 15 meV per atom below the crystal.", "In r²SCAN, a gap as narrow as this crystal's is often half the real one, or less."]}, "run_times": {"this_property": ["r²SCAN single point with electric field gradients (8 atoms, 676 k-points): 6 s on 4 vCPUs (AMD EPYC).", "r²SCAN single point (8 atoms, 676 k-points): 7 s on 4 vCPUs (AMD EPYC).", "Together these used 52 vCPU-seconds."]}}